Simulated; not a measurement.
{"formula": "TaFeCoZn", "space_group": "F-43m", "property": "magnetocrystalline anisotropy and orbital moments", "method": {"name": "r²SCAN with spin–orbit coupling, in the projected form, by second variation, summed by tetrahedra", "program": "dft", "known_error": "On 20 ferromagnetic metals in our tests, given their measured structures and orders, it had the measured easy direction for 16 and the anisotropy constant within a factor of two for 10, but another order can reverse its sign. r²SCAN has no unique form for spins that can tilt. On 60 random magnets with small cells, in the DFT code but with smearing, older PAW data and coarser k-meshes, the spin–orbit part in its multicollinear form, which we trust less, differed from the projected form's by a median of 21%, and had the other sign for 6. In the projected form, second variation came within 10% of self-consistent runs for 56 of the 58 of those that had both."}, "notes": ["With so heavy an element, second variation can be a third off a self-consistent result.", "The anisotropy is for 0 K, and includes the dipolar energy. We haven't tested the orbital moments against measurements.", "The remaining notes are on the crystal's structure and ground state.", "r²SCAN puts the magnetic metals Cr, Fe and Co too low in energy beside many of their compounds, so one that has been made can seem unstable, most of all where that element is among its competing phases.", "r²SCAN can give a metal moments that are too large, or that the real one lacks, and can choose the wrong order."], "caution": "The crystal's structure or ground state is in some doubt; see the notes after the results.", "values": {"anisotropy_constant_MJ_per_m3": 1.73, "anisotropy_energy_meV_per_magnetic_atom": 0.28, "easy_axis": "c", "direction_is_clear_of_the_k_point_error": true, "orbital_moments_μB": {"spins along c": {"Fe": 0.073, "Co": 0.088}, "spins along a": {"Fe": 0.036, "Co": 0.068}}}, "structure": {"cell": {"a": 5.935}, "sites": [["Ta", "4a", 0, 0, 0], ["Fe", "4c", 0.25, 0.25, 0.25], ["Co", "4d", 0.75, 0.75, 0.75], ["Zn", "4b", 0.5, 0.5, 0.5]], "relaxed_in": "r²SCAN", "starting_structure": "a calculated one from the Open Quantum Materials Database"}, "ground_state": {"method": "r²SCAN", "program": "dft", "energy_above_hull_meV_per_atom": 102, "magnetic_order": "antiferromagnetic"}, "notes_on_the_results": {"notes": ["In the calculated order, spins are opposed in 1/3 of the Co–Fe pairs at 2.97 Å and in 2/3 of the Co–Co pairs at 4.20 Å. The real crystal's pattern can be another.", "Spin–orbit coupling is added to the collinear state by second variation. In r²SCAN the spin moments within atomic spheres are Fe ±2.00, Co ±1.37 μB. The magnetic atoms are taken to be those of Fe and Co.", "The easy axis is c. Spins at right angles to it, along a, cost 0.282 meV per magnetic atom more, so K = 1.73 MJ/m³, to within about 0.10 from the k-points and how they are summed. The order has less symmetry than the crystal, and this is for the domain whose spins are reversed by the shortest step along [011] and kept by that along [110].", "In meV per magnetic atom, the energy along a less that along c is made of +0.325 from spin–orbit coupling in second variation with smearing, −0.013 from removing the smearing and −0.030 from the dipolar fields between the atoms (without a sample's shape). Half the change in each element's spin–orbit energy is Ta +0.157, Fe +0.149, Co +0.063, Zn −0.028. That splits what two elements cause together equally between them, and would add up to the first part if second order were exact.", "Orbital moments are means over a site's atoms, projected on orthogonalised (Löwdin) atomic orbitals, in second variation, and positive where parallel to the atom's spin.", "The dipolar part is summed over the spin density of the run without spin–orbit coupling. It leaves out each atom's field on itself, taking an atom to be all the points that lie nearest to it. With touching spheres as the atoms, it would be −0.028 meV per magnetic atom, in place of −0.030.", "In its projected form, r²SCAN sees the spin density only along the direction that is being tested, so a tilt of the spins away from that direction has no exchange field.", "The finest k-mesh has 1,960 points. The directions' energies are summed on it by tetrahedra, which have no smearing but converge more slowly with the k-mesh. The density, the spin and orbital moments and the elements' shares have a Gaussian smearing of 0.1 eV. The PAW data and the cutoff, of 561 eV, are the defaults of the DFT code.", "The remaining notes are on the crystal's structure and ground state.", "In its magnetic order, a distortion strains the crystal by up to 2.0%, which is averaged out in the structure that is given."]}, "run_times": {"this_property": ["r²SCAN single point (16 atoms, 245 k-points, spin-polarised): 35 s on 8 vCPUs (Intel Xeon).", "NumPy and SciPy, dipolar sum over the spin density: 3 s on 8 vCPUs (Intel Xeon).", "r²SCAN single point with force-theorem magnetic anisotropy, continued from the converged state (16 atoms, 245 k-points, 1,960-point k-mesh for the non-self-consistent bands, spin-polarised): 11 min on 8 vCPUs (Intel Xeon).", "Together these used 91 vCPU-minutes."]}}